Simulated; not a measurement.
{"formula": "C6H4CrErNO6", "space_group": "P2_12_12_1", "property": "electric field gradients and quadrupole couplings", "method": {"name": "r²SCAN+rVV10", "program": "our DFT code", "known_error": "In our tests on 74 crystals, 83 quadrupole couplings of various elements lay typically 10% from the measured ones, and within 25% four times in five, though small ones can be far off."}, "notes": ["The gradients are for atoms at rest. Vzz is the tensor's principal value of largest size. A coupling is the size of eQVzz/h, for the isotope's tabulated quadrupole moment Q (Stone, IAEA, INDC(NDS)-0833, 2021). A site's number counts its element's sites in the structure's order.", "Our tests had no ²H, and no ¹⁴N in a molecule. Where water or a CH₃, NH₃ or NH₄ group turns, a measured coupling is an average, and can be far smaller.", "Any hyperfine field from the 4f moments of Er is left out.", "The remaining notes are on the crystal's structure and ground state.", "Er is calculated as trivalent, with its 4f electrons held in the core, so their moment and levels are left out. Its PAW file is pslibrary's, regenerated with an added f projector that was set by agreement with VASP.", "The gap in r²SCAN+rVV10 is usually too narrow, but the 4f levels that are left out, above all Pr's and Tb's, can really lie inside a wide gap, and make the real one narrower still."], "caution": "Some of these results are doubtful; see the notes after them.", "values": {"sites": {"N": {"Vzz_1e21_V_per_m2": -8.13, "asymmetry": 0.26, "Vzz_axis": "at 59° to its shortest bond (to C)", "isotope": "14N", "quadrupole_coupling_size_MHz": 4.02, "highest_NQR_line_MHz": 3.27}, "H1": {"Vzz_1e21_V_per_m2": 2.81, "asymmetry": 0.07, "isotope": "2H", "quadrupole_coupling_size_MHz": 0.194, "highest_NQR_line_MHz": 0.149}, "H2": {"Vzz_1e21_V_per_m2": 2.71, "asymmetry": 0.09, "isotope": "2H", "quadrupole_coupling_size_MHz": 0.187, "highest_NQR_line_MHz": 0.145}, "H3": {"Vzz_1e21_V_per_m2": 2.9, "asymmetry": 0.05, "isotope": "2H", "quadrupole_coupling_size_MHz": 0.2, "highest_NQR_line_MHz": 0.153}, "H4": {"Vzz_1e21_V_per_m2": 2.82, "asymmetry": 0.06, "isotope": "2H", "quadrupole_coupling_size_MHz": 0.195, "highest_NQR_line_MHz": 0.149}, "Er": {"Vzz_1e21_V_per_m2": null}, "Cr": {"Vzz_1e21_V_per_m2": 3.73, "asymmetry": 0.57, "isotope": "53Cr", "quadrupole_coupling_size_MHz": 13.5, "highest_NQR_line_MHz": 7.11}, "C1": {"Vzz_1e21_V_per_m2": 3.21, "asymmetry": 0.07}, "C2": {"Vzz_1e21_V_per_m2": 3.22, "asymmetry": 0.77}, "C3": {"Vzz_1e21_V_per_m2": 3.69, "asymmetry": 0.39}, "C4": {"Vzz_1e21_V_per_m2": 3.28, "asymmetry": 0.34}, "C5": {"Vzz_1e21_V_per_m2": 3.05, "asymmetry": 0.74}, "C6": {"Vzz_1e21_V_per_m2": 3.21, "asymmetry": 0.12}, "O1": {"Vzz_1e21_V_per_m2": -13.3, "asymmetry": 0.61, "isotope": "17O", "quadrupole_coupling_size_MHz": 8.22, "highest_NQR_line_MHz": 2.32}, "O2": {"Vzz_1e21_V_per_m2": -3.74, "asymmetry": 0.87, "isotope": "17O", "quadrupole_coupling_size_MHz": 2.32, "highest_NQR_line_MHz": 0.626}, "O3": {"Vzz_1e21_V_per_m2": -2.18, "asymmetry": 0.48, "isotope": "17O", "quadrupole_coupling_size_MHz": 1.35, "highest_NQR_line_MHz": 0.389}, "O4": {"Vzz_1e21_V_per_m2": -12.5, "asymmetry": 0.57, "isotope": "17O", "quadrupole_coupling_size_MHz": 7.71, "highest_NQR_line_MHz": 2.19}, "O5": {"Vzz_1e21_V_per_m2": 4.49, "asymmetry": 0.56, "isotope": "17O", "quadrupole_coupling_size_MHz": 2.78, "highest_NQR_line_MHz": 0.791}, "O6": {"Vzz_1e21_V_per_m2": -4.75, "asymmetry": 0.73, "isotope": "17O", "quadrupole_coupling_size_MHz": 2.94, "highest_NQR_line_MHz": 0.812}}}, "structure": {"cell": {"a": 6.54, "b": 6.908, "c": 18.844}, "sites": [["N", "4a", 0.2334, 0.0408, 0.3941], ["H", "4a", 0.0317, 0.6991, 0.1172], ["H", "4a", 0.0148, 0.1307, 0.9145], ["H", "4a", 0.1213, 0.6859, 0.9885], ["H", "4a", 0.0865, 0.162, 0.0445], ["Er", "4a", 0.1171, 0.8577, 0.7759], ["Cr", "4a", 0.1703, 0.6208, 0.2798], ["C", "4a", 0.0135, 0.1135, 0.4916], ["C", "4a", 0.0629, 0.121, 0.4203], ["C", "4a", 0.1068, 0.0353, 0.6161], ["C", "4a", 0.1433, 0.0161, 0.5379], ["C", "4a", 0.1491, 0.0639, 0.938], ["C", "4a", 0.1895, 0.0827, 0.0101], ["O", "4a", 0.0379, 0.1974, 0.6356], ["O", "4a", 0.0429, 0.1543, 0.2636], ["O", "4a", 0.1282, 0.5579, 0.3592], ["O", "4a", 0.1466, 0.8952, 0.6561], ["O", "4a", 0.1781, 0.5439, 0.7396], ["O", "4a", 0.1838, 0.1841, 0.7759]], "relaxed_in": "r²SCAN+rVV10", "starting_structure": "a measured one from the Crystallography Open Database"}, "ground_state": {"method": "r²SCAN+rVV10", "program": "our DFT code", "energy_above_hull_meV_per_atom": 270, "magnetic_order_without_4f_moments": "none"}, "notes_on_the_results": {"notes": ["In 10²¹ V/m², Vzz comes out as −11.3 (asymmetry 0.54) at Er. That isn't given as a value, since the 4f electrons are frozen as a round shell, which leaves out their own gradient.", "By Löwdin's projections, N's p orbital along the axis of Vzz holds 1.55 electrons, and the two across it 1.17 each on average. These counts move charge from anions to cations, so they compare only between sites with like neighbours, and to about 0.03 electron. In our tests such counts followed large changes of a gradient, but not always those of about 10%.", "Where the asymmetry is near 1, Vzz's sign and axis say little."]}, "run_times": {"this_property": ["Our DFT code, r²SCAN+rVV10 single point with electric field gradients (76 atoms, 50 k-points): 95 s on 16 vCPUs (AMD EPYC).", "Our DFT code, r²SCAN+rVV10 single point (76 atoms, 50 k-points): 2.0 min on 16 vCPUs (AMD EPYC).", "Together these used 57 vCPU-minutes."]}}